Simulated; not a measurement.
{"formula": "MgGa2GeN4", "space_group": "I-42m", "property": "Pockels effect", "method": {"name": "r²SCAN perturbation theory for χ⁽²⁾, the Raman tensors, the Born charges and the vibrations at Γ, in a clamped cell at 0 K and at low optical frequency", "program": "The DFT code for the response and the vibrations for the crystal's structure, with our own scripts for combining those by Veithen, Gonze and Ghosez's formula", "known_error": "In our tests on ten bulk crystals with gaps over 1.5 eV in r²SCAN, a main entry was typically 16% from the measured one and 0.6 to 1.3 times it, but three or four times off against films of AlN and GaN, and other entries were rougher."}, "notes": ["r is in Voigt's notation, with x, y and z along a, b and c. Symmetry gives the entries that aren't listed, and all change sign in the inverted crystal.", "Each largest value is over all polarisations of the light and directions of the field. The field's sense, which isn't given, is the one that makes r positive, and its parts' signs follow that.", "A field E changes the refractive index n by −n³rE/2.", "The remaining notes are on the crystal's structure and ground state.", "The gap in r²SCAN is typically 20 to 30% too narrow, by our tests."], "structure": {"cell": {"a": 4.574, "c": 8.815}, "sites": [["Mg", "2a", 0, 0, 0], ["Ga", "4d", 0, 0.5, 0.25], ["Ge", "2b", 0, 0, 0.5], ["N", "8i", 0.2319, 0.2319, 0.3742]], "relaxed_in": "r²SCAN", "starting_structure": "a calculated one from the Alexandria database"}, "values": {"largest_r_pm_per_V": 0.07, "largest_n3r_pm_per_V": 0.82, "largest_n3r_over_the_permittivity_along_the_field_pm_per_V": 0.09, "of_the_largest_r": {"light_polarised": "at θ = 45° from z and φ = 45° from x", "field": "at θ = 83° from z and φ = 45° from x", "electrons_part_pm_per_V": 0.8, "ions_part_pm_per_V": -0.73, "clamped_permittivity_along_the_field": 9.17, "vibrations_that_give_most": [{"frequency_cm-1": 563, "part_pm_per_V": -0.58, "kinetic_energy": "85% on N"}, {"frequency_cm-1": 682, "part_pm_per_V": -0.11, "kinetic_energy": "93% on N"}]}, "r_pm_per_V": {"r41": 0.07, "r63": 0.02}, "electrons_parts_pm_per_V": {"r41": 0.76, "r63": 0.78}, "ions_parts_pm_per_V": {"r41": -0.69, "r63": -0.76}, "refractive_indices_for_light_polarised": {"across c": 2.256, "along c": 2.287}}, "ground_state": {"method": "r²SCAN", "program": "dft", "energy_above_hull_meV_per_atom": 24, "magnetic_order": "none"}, "notes_on_the_results": {"notes": ["The electrons' response keeps r²SCAN's own gap, which is about 2.6 eV on its k-mesh, though a mesh can miss the band edges. The cell is clamped, as above its acoustic resonances, so the part that a piezoelectric strain adds is left out.", "The product n³r is largest for about the same light and field as r.", "The ratio of n³r to the clamped permittivity along the field is largest for about the same light and field as r.", "The largest r is a small remainder of larger parts that nearly cancel, so in proportion it's less sure than usual, and may depend much on the structure.", "The structure was relaxed with older ones."]}, "run_times": {"this_property": ["r²SCAN DFPT Γ-point phonons, permittivity and Born charges with their ground state (8 atoms, 147 k-points, further k-points of its own for the field's response): 31 s on 16 vCPUs (Intel Xeon).", "r²SCAN DFPT Raman tensors and χ⁽²⁾ with their ground state (8 atoms, 5×5×5 k-mesh, further k-points of its own for the field's response): 45 s on 16 vCPUs (Intel Xeon).", "Together these used 20 vCPU-minutes."]}}